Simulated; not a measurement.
{"formula": "PdSn4", "space_group": "Ccce", "property": "plasma frequency and Fermi velocity", "method": {"name": "r²SCAN", "program": "The DFT code and BoltzTraP2 26.3.1", "known_error": "In our tests on 28 metals, its plasma frequencies missed the measured ones by 13% in the median and were mostly too high, most of all in the magnets Fe and FeSn, at 1.7 and 2.6 times the measured."}, "notes": ["BoltzTraP2 interpolated the bands from 2618 irreducible k-points. The sums over the Fermi surface are at 300 K, without spin–orbit coupling. The plasma frequency is Drude's, unscreened. All electrons are taken to have one mean free path λ, which isn't calculated. Correlations that make electrons heavier are left out.", "The remaining notes are on the crystal's structure and ground state.", "r²SCAN puts grey tin, the reference for Sn, about 0.1 eV per atom too far below white tin, the metal (against the real difference in Mehl et al., arXiv:2010.07168). So a metal's formation energy can be about 0.1 eV too high for each Sn atom, as our fit to measured intermetallics also finds, with a wide scatter. That changes its energy above the hull only where elemental Sn is a competing phase."], "structure": {"origin_choice": 2, "cell": {"a": 6.478, "b": 11.571, "c": 6.442}, "sites": [["Pd", "4a", 0, 0.25, 0.25], ["Sn", "16i", 0.1711, 0.1243, 0.5808]], "relaxed_in": "r²SCAN", "starting_structure": "a measured one from the Crystallography Open Database"}, "values": {"plasma_frequency_eV": 4.53, "rms_fermi_velocity_1e5_m_per_s": 7.84, "resistivity_times_mean_free_path_1e-16_ohm_m2": 19.8, "lowest_plasma_frequency_eV": 4.25, "highest_plasma_frequency_eV": 4.75, "resistivity_times_mean_free_path_along_best_axis_1e-16_ohm_m2": 18.8, "resistivity_times_mean_free_path_along_worst_axis_1e-16_ohm_m2": 21.8}, "ground_state": {"method": "r²SCAN", "program": "dft", "energy_above_hull_meV_per_atom": 55, "magnetic_order": "none"}, "notes_on_the_results": {"notes": ["The plasma frequency is 4.75 eV along c, 4.59 along a and 4.25 along b, with a root mean square of 4.53.", "The resistivity times λ is 18.8 × 10⁻¹⁶ Ω m² along c, 19.1 along a and 21.8 along b, with a harmonic mean of 19.8."]}, "run_times": {"this_property": ["r²SCAN single point with band energies, 10 runs (10 atoms, 200 k-points): from 6 s (bands at 60 k-points) to 60 s (bands at 985 k-points) on 16 vCPUs, summing to 5.1 min.", "BoltzTraP2, band interpolation and Boltzmann transport, 5 runs (10 atoms): from 9 s (7 bands, 60 irreducible k-points) to 45 s (8 bands, 2,618 irreducible k-points) on 4 vCPUs (Intel Xeon), summing to 89 s.", "Together these used 87 vCPU-minutes."]}}